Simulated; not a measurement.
{"formula": "Ni4PtCu4", "space_group": "I4/mmm", "property": "plasma frequency and Fermi velocity", "method": {"name": "r²SCAN", "program": "The DFT code and BoltzTraP2 26.3.1", "known_error": "In our tests on 28 metals, its plasma frequencies missed the measured ones by 13% in the median and were mostly too high, most of all in the magnets Fe and FeSn, at 1.7 and 2.6 times the measured."}, "notes": ["BoltzTraP2 interpolated the bands from 2997 irreducible k-points. The sums over the Fermi surface are at 300 K, without spin–orbit coupling, averaged over magnetic domains. The plasma frequency is Drude's, unscreened. All electrons are taken to have one mean free path λ, which isn't calculated. Correlations that make electrons heavier are left out.", "These are the figures of the magnetic order that is given, and can change much with that order."], "caution": "The crystal's structure or ground state is in some doubt; see the notes after the results.", "structure": {"cell": {"a": 7.608, "c": 3.57}, "sites": [["Ni", "8h", 0.3295, 0.3295, 0], ["Pt", "2a", 0, 0, 0], ["Cu", "8i", 0.336, 0, 0]], "relaxed_in": "r²SCAN", "starting_structure": "a calculated one from the Alexandria database"}, "values": {"plasma_frequency_eV": 3.34, "rms_fermi_velocity_1e5_m_per_s": 2.47, "resistivity_times_mean_free_path_1e-16_ohm_m2": 13.5, "lowest_plasma_frequency_eV": 3.1, "highest_plasma_frequency_eV": 3.46, "resistivity_times_mean_free_path_along_best_axis_1e-16_ohm_m2": 13.2, "resistivity_times_mean_free_path_along_worst_axis_1e-16_ohm_m2": 14.2}, "ground_state": {"method": "r²SCAN", "program": "dft", "energy_above_hull_meV_per_atom": 81, "magnetic_order": "antiferromagnetic"}, "notes_on_the_results": {"notes": ["The plasma frequency is 3.46 eV in the ab plane and 3.10 along c, with a root mean square of 3.34. On their own k-mesh, these sums have 0.80 states per eV and atom at the Fermi level.", "The resistivity times λ is 13.2 × 10⁻¹⁶ Ω m² in the ab plane and 14.2 along c, with a harmonic mean of 13.5.", "The remaining notes are on the crystal's structure and ground state.", "DFT often gives a metal weak moments that the real one lacks, so this one's may not be real.", "In its magnetic order, a distortion shifts atoms by up to 0.01 Å, which is averaged out in the structure that is given."]}, "run_times": {"this_property": ["r²SCAN single point with band energies, 30 runs (18 atoms, 648 k-points, spin-polarised): from 59 s (bands at 175 k-points) to 3.1 min (bands at 231 k-points) on 16 vCPUs (AMD EPYC), summing to 51 min.", "BoltzTraP2, band interpolation and Boltzmann transport, 5 runs (18 atoms, 32 bands): from 7 s (72 irreducible k-points) to 91 s (2,997 irreducible k-points) on 4 vCPUs (AMD EPYC), summing to 2.4 min.", "Together these used 14 vCPU-hours."]}}